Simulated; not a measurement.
{"formula": "Li3Ba2TaN4", "space_group": "C2/c", "property": "surface energy and band edges", "of": {"face": "(1 0 -1)", "termination": "Ba, with N at 0.42 Å beneath it as cut"}, "method": {"name": "r²SCAN on a slab, with HSE06 for the band edges that are marked so", "program": "dft", "known_error": "In our tests on ten faces, ionisation energies were on average 0.4 eV off in HSE06 and 0.8 in r²SCAN, and up to 1.1 and 1.7 too low (MgO), and seven faces' affinities 0.3 and 0.4 eV off on average, and up to 0.9 and 1.2; the surface energy is untested."}, "notes": ["The cut breaks 24.9 Ba–N (2.78 to 3.38 Å) and 6.2 Li–N (2.12 Å) bonds per nm², for the two new faces together.", "The slab is bare and stoichiometric. A learned potential (PET-OMat) chose its cut and starting positions, from which r²SCAN relaxed it, with its middle held. A reconstruction may have been missed.", "The values leave out spin–orbit coupling.", "The remaining notes are on the crystal's structure and ground state.", "The gap in r²SCAN is typically 20 to 30% too narrow, by our tests."], "caution": "Some of these results are doubtful; see the notes after them.", "values": {"surface_energy_J_per_m2": 0.63, "ionisation_energy_eV": 1.92, "electron_affinity_eV": -0.9, "ionisation_energy_hse06_eV": 2.27, "electron_affinity_hse06_eV": -1.15, "tensile_surface_stress_averaged_over_directions_N_per_m": 2.0, "outer_atoms_move_out_from_slab_middle_A": {"Ba": -0.1}}, "structure": {"cell": {"a": 11.253, "b": 5.655, "c": 11.063, "beta": 118.79}, "sites": [["Li", "4e", 0, 0.1142, 0.25], ["Li", "8f", 0.1788, 0.2103, 0.5451], ["Ba", "8f", 0.1514, 0.2794, 0.1107], ["Ta", "4e", 0, 0.6345, 0.25], ["N", "8f", 0.078, 0.1631, 0.6629], ["N", "8f", 0.1373, 0.4276, 0.387]], "relaxed_in": "r²SCAN", "starting_structure": "a calculated one from the Materials Project", "slab": {"atoms": 100, "thickness_A": 24.0, "surface_cell": {"a": 5.65, "b": 11.36, "gamma": 90.0}}}, "ground_state": {"method": "r²SCAN", "program": "dft", "energy_above_hull_meV_per_atom": 0, "magnetic_order": "none"}, "notes_on_the_results": {"notes": ["Relaxing forms new Li–N bonds of 2.02 Å in place of severed ones.", "It moves Li atoms by up to 1.1 Å, so the values are of a face that has rearranged, and may no longer end as it was cut.", "The slab's lowest empty level lies 1.6 eV below the crystal's conduction band. It isn't counted as a state of the face, since it is bound by under 0.7 eV, if at all, and so probably spreads into the vacuum."]}, "run_times": {"this_property": ["The learned potential PET-OMat, first guess at the structure, which DFT may not use (20 atoms): 10 s on 4 vCPUs (Intel Xeon).", "The learned potential PET-OMat, screening and relaxations of candidate slabs, 3 runs (at most 128 atoms): from 2.9 min (1 face) to 12 min (15 faces) on 16 vCPUs, summing to 22 min.", "r²SCAN relaxation in a fixed cell (60 atoms, 6 k-points, cell with vacuum, 7 steps): 83 s on 4 vCPUs (AMD EPYC 9R45).", "r²SCAN relaxation in a fixed cell, 5 runs (cell with vacuum): from 27 s (40 atoms, 9 k-points, 7 steps) to 73 s (100 atoms, 6 k-points, 7 steps) on 16 vCPUs (AMD EPYC), summing to 3.8 min.", "r²SCAN single point, 5 runs: from 7 s (20 atoms, 40 k-points) to 64 s (60 atoms, 8 k-points, cell with vacuum) on 4 vCPUs, summing to 2.0 min.", "r²SCAN single point, 7 runs (cell with vacuum): from 15 s (60 atoms, 6 k-points) to 56 s (100 atoms, 8 k-points) on 16 vCPUs (AMD EPYC), summing to 3.2 min.", "r²SCAN single point with band energies, 3 runs (cell with vacuum): from 55 s (60 atoms, 16 k-points, bands at 29 k-points) to 78 s (100 atoms, 8 k-points, bands at 18 k-points) on 16 vCPUs (AMD EPYC), summing to 3.5 min.", "r²SCAN single point with band energies, 2 runs (20 atoms, bands at 1 k-point): 8 s (24 k-points) and 9 s (30 k-points) on 4 vCPUs (AMD EPYC).", "HSE06 single point with band energies (20 atoms, 30 k-points, bands at 4 k-points): 23 s on 16 vCPUs (AMD EPYC).", "HSE06 single point, 3 runs (6 k-points, cell with vacuum): from 38 s (40 atoms) to 1.9 min (60 atoms) on 16 vCPUs (AMD EPYC), summing to 4.3 min.", "Together these used 10 vCPU-hours.", "These runs were for 3 cuts of its faces together."]}}